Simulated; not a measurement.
{"material": "ZnS₀.₂₅Se₀.₇₅/In₀.₂₅Al₀.₅Ga₀.₂₅P on GaAs₀.₆₂₅P₀.₃₇₅(110)", "family": "junctions between semiconductors of different families", "design": {"substrate": "GaAs0.625P0.375", "face": "110", "first": "ZnS0.25Se0.75", "second": "In0.25Al0.5Ga0.25P"}, "junction": "ZnS₀.₂₅Se₀.₇₅/In₀.₂₅Al₀.₅Ga₀.₂₅P on GaAs₀.₆₂₅P₀.₃₇₅(110)", "substrate": "GaAs0.625P0.375", "face": "110", "method": "VASP. Each layer is strained to the substrate's lattice and relaxed in r²SCAN+rVV10. Its band edges are HSE06's, plus the shift that spin–orbit coupling gives the valence edge in r²SCAN. A superlattice of the two, relaxed in r²SCAN, lines them up. An alloy's conduction edge is the centre of its lowest unfolded valley. Its valence edge comes from the centre of its cell's three top levels, split again by the standard three-band formula, with its parents' calculated splitting under this strain and the cell's own strength of spin–orbit coupling.", "check_against_measurements": {"summary": "Against 14 measured junctions between families, the barrier for holes missed by 0.38 eV on average and by up to 0.75. Ten have germanium or its tin alloy as one side, six of them from one laboratory, and all ten steps came out too large in size. Only two join a III–V to a II–VI, and both came out about 0.2 eV too small. The other two, with silicon and copper chloride, came out 0.6 eV too small, and silicon-rich layers were left out of these rules after that was seen. Ten were measured on (001), where the offset depends on the interface's make-up, and all were calculated on (110). Barriers for electrons missed by 0.34 on average, their changes were no better than predicting none, and the gaps weren't scored.", "properties": {"barrier for holes": {"bar": "missed, with values 0.38 eV off on average against a bar of 0.34, though its error in a change is 0.17 where predicting no change has 0.49", "least_change_taken_as_resolved": "0.65 eV"}}, "failed": {"barrier for electrons": "an error in a change of 0.34 eV, against a bar of 0.17 and 0.33 for predicting no change"}}, "limits": "The atoms are at rest and the interfaces abrupt. Each layer is taken as coherent and uniform, whether or not it could be grown so. This method's gaps are mostly too small, by up to about 0.3 eV in cubic III–V compounds, 0.5 in cubic II–VI ones and 0.9 in ZnO, so it can close a narrow gap that is really open. Real interfaces between families mix and dope each other, which is left out. Against the centre of the top levels in cells of 256 atoms, in r²SCAN without spin–orbit coupling, an alloy's valence edge was mostly within 0.04 eV, but up to 0.12 too low in alloys of very unlike anions, whose highest, partly localised level lay up to 0.18 above it. The small cell also mixes the valleys, so the conduction edge can lie 0.3 eV above the cell's lowest level, and is then uncertain by about 0.1.", "definition": "A barrier is the step in energy that a carrier meets in passing from the first layer into the second, as the mean of the superlattice's two interfaces. For electrons it is the second layer's conduction edge less the first's, and for holes the first layer's valence edge less the second's.", "barriers_eV": {"HSE06": {"electrons": 0.058, "holes": -0.468}, "HSE06 with spin–orbit coupling": {"electrons": 0.058, "holes": -0.385}}, "alignment_as_calculated": "of type II, with electrons in the first layer and holes in the second, whose edges lie 2.12 eV apart, though its smaller barrier is near enough to zero for the method's error to change the type", "first_layer": {"material": "ZnS0.25Se0.75", "cell": "one special quasirandom structure of 32 atoms", "unstrained_a_by_Vegards_law_A": 5.578, "mean_strain_in_plane_percent": -0.14, "strain_along_growth_axis_percent": 0.12, "mean_tensile_stress_in_plane_GPa": -0.1, "mean_bond_lengths_A": {"Zn–S": 2.347, "Zn–Se": 2.438}, "band_gap_eV": {"HSE06": 2.612, "HSE06 with spin–orbit coupling": 2.508}, "HSE06_valleys_above_conduction_edge_eV": {"Γ": [0.0], "L": [1.23, 1.22, 1.2, 1.2], "X": [1.27, 1.27, 1.25], "Δ": [1.39, 1.4, 1.37]}, "splitting_of_top_two_valence_bands_from_its_parents_under_this_strain_eV": 0.01, "small_cells_own_highest_level_above_the_valence_edge_eV": 0.009, "structure_before_relaxing": {"cell_A": [[7.877, 0.0, 0.0], [0.0, 11.14, 0.0], [0.0, 0.0, 7.895]], "symbols": ["Zn", "S", "Zn", "S", "Zn", "Se", "Zn", "Se", "Zn", "Se", "Zn", "S", "Zn", "Se", "Zn", "S", "Zn", "Se", "Zn", "Se", "Zn", "Se", "Zn", "Se", "Zn", "Se", "Zn", "Se", "Zn", "Se", "Zn", "Se"], "positions_A": [[0.0, 0.0, 0.987], [0.0, 1.392, 2.961], [1.969, 2.785, 2.961], [1.969, 4.178, 0.987], [0.0, 0.0, 4.935], [0.0, 1.392, 6.908], [1.969, 2.785, 6.908], [1.969, 4.178, 4.935], [0.0, 5.57, 0.987], [0.0, 6.962, 2.961], [1.969, 8.355, 2.961], [1.969, 9.748, 0.987], [0.0, 5.57, 4.935], [0.0, 6.962, 6.908], [1.969, 8.355, 6.908], [1.969, 9.748, 4.935], [3.939, 0.0, 0.987], [3.939, 1.392, 2.961], [5.908, 2.785, 2.961], [5.908, 4.178, 0.987], [3.939, 0.0, 4.935], [3.939, 1.392, 6.908], [5.908, 2.785, 6.908], [5.908, 4.178, 4.935], [3.939, 5.57, 0.987], [3.939, 6.962, 2.961], [5.908, 8.355, 2.961], [5.908, 9.748, 0.987], [3.939, 5.57, 4.935], [3.939, 6.962, 6.908], [5.908, 8.355, 6.908], [5.908, 9.748, 4.935]]}, "structure_after_relaxing": {"cell_A": [[7.877, 0.0, 0.0], [0.0, 11.14, 0.0], [0.0, 0.0, 7.898]], "symbols": ["Zn", "S", "Zn", "S", "Zn", "Se", "Zn", "Se", "Zn", "Se", "Zn", "S", "Zn", "Se", "Zn", "S", "Zn", "Se", "Zn", "Se", "Zn", "Se", "Zn", "Se", "Zn", "Se", "Zn", "Se", "Zn", "Se", "Zn", "Se"], "positions_A": [[0.066, 0.004, 1.048], [0.033, 1.372, 2.952], [1.909, 2.78, 2.9], [1.959, 4.16, 1.001], [0.071, 0.014, 4.874], [0.031, 1.367, 6.918], [1.966, 2.836, 6.975], [1.961, 4.153, 4.924], [0.067, 5.533, 0.988], [0.033, 6.98, 2.95], [1.969, 8.464, 2.963], [1.955, 9.76, 0.997], [0.008, 5.585, 4.937], [0.035, 6.981, 6.924], [1.964, 8.478, 6.91], [1.957, 9.762, 4.927], [3.871, -0.052, 0.991], [3.911, 1.379, 2.952], [5.972, 2.7, 2.957], [5.916, 4.162, 1.0], [3.866, -0.036, 4.932], [3.908, 1.373, 6.919], [5.911, 2.753, 6.915], [5.916, 4.155, 4.923], [3.869, 5.519, 0.995], [3.905, 6.98, 2.949], [5.907, 8.348, 2.955], [5.92, 9.772, 0.995], [3.93, 5.574, 4.93], [3.905, 6.98, 6.924], [5.914, 8.357, 6.917], [5.919, 9.771, 4.929]]}}, "second_layer": {"material": "In0.25Al0.5Ga0.25P", "cell": "one special quasirandom structure of 32 atoms", "unstrained_a_by_Vegards_law_A": 5.562, "mean_strain_in_plane_percent": 0.14, "strain_along_growth_axis_percent": -0.19, "mean_tensile_stress_in_plane_GPa": 0.3, "mean_bond_lengths_A": {"Al–P": 2.373, "Ga–P": 2.381, "In–P": 2.518}, "band_gap_eV": {"HSE06": 2.202, "HSE06 with spin–orbit coupling": 2.181}, "HSE06_valleys_above_conduction_edge_eV": {"X": [0.07, 0.06, 0.0], "Δ": [0.17, 0.16, 0.11], "L": [0.62, 0.63, 0.68, 0.66], "Γ": [0.71]}, "splitting_of_top_two_valence_bands_from_its_parents_under_this_strain_eV": 0.011, "small_cells_own_highest_level_above_the_valence_edge_eV": 0.049, "structure_before_relaxing": {"cell_A": [[7.877, 0.0, 0.0], [0.0, 11.14, 0.0], [0.0, 0.0, 7.859]], "symbols": ["In", "P", "In", "P", "Ga", "P", "Al", "P", "Al", "P", "In", "P", "Ga", "P", "In", "P", "Al", "P", "Al", "P", "Ga", "P", "Al", "P", "Al", "P", "Ga", "P", "Al", "P", "Al", "P"], "positions_A": [[0.0, 0.0, 0.982], [0.0, 1.392, 2.947], [1.969, 2.785, 2.947], [1.969, 4.178, 0.982], [0.0, 0.0, 4.912], [0.0, 1.392, 6.877], [1.969, 2.785, 6.877], [1.969, 4.178, 4.912], [0.0, 5.57, 0.982], [0.0, 6.962, 2.947], [1.969, 8.355, 2.947], [1.969, 9.748, 0.982], [0.0, 5.57, 4.912], [0.0, 6.962, 6.877], [1.969, 8.355, 6.877], [1.969, 9.748, 4.912], [3.939, 0.0, 0.982], [3.939, 1.392, 2.947], [5.908, 2.785, 2.947], [5.908, 4.178, 0.982], [3.939, 0.0, 4.912], [3.939, 1.392, 6.877], [5.908, 2.785, 6.877], [5.908, 4.178, 4.912], [3.939, 5.57, 0.982], [3.939, 6.962, 2.947], [5.908, 8.355, 2.947], [5.908, 9.748, 0.982], [3.939, 5.57, 4.912], [3.939, 6.962, 6.877], [5.908, 8.355, 6.877], [5.908, 9.748, 4.912]]}, "structure_after_relaxing": {"cell_A": [[7.877, 0.0, 0.0], [0.0, 11.14, 0.0], [0.0, 0.0, 7.851]], "symbols": ["In", "P", "In", "P", "Ga", "P", "Al", "P", "Al", "P", "In", "P", "Ga", "P", "In", "P", "Al", "P", "Al", "P", "Ga", "P", "Al", "P", "Al", "P", "Ga", "P", "Al", "P", "Al", "P"], "positions_A": [[-0.052, 0.023, 0.96], [-0.104, 1.42, 3.038], [1.993, 2.807, 2.959], [1.97, 4.265, 0.886], [-0.047, 0.03, 4.922], [-0.006, 1.506, 6.772], [1.987, 2.818, 6.85], [1.974, 4.289, 4.999], [-0.047, 5.541, 0.968], [-0.096, 6.879, 2.945], [1.98, 8.328, 2.967], [2.069, 9.839, 0.981], [-0.055, 5.547, 4.92], [-0.107, 6.899, 6.87], [1.983, 8.327, 6.848], [1.965, 9.922, 4.908], [3.994, 0.018, 0.965], [4.053, 1.334, 2.941], [5.893, 2.802, 2.963], [5.908, 4.129, 0.982], [3.984, 0.025, 4.92], [3.955, 1.421, 6.869], [5.896, 2.803, 6.852], [5.888, 4.156, 4.908], [3.985, 5.539, 0.967], [4.031, 6.856, 2.953], [5.891, 8.322, 2.966], [5.813, 9.637, 0.974], [3.977, 5.549, 4.92], [4.048, 6.877, 6.86], [5.895, 8.327, 6.856], [5.907, 9.728, 4.922]]}}, "superlattice_before_relaxing": {"cell_A": [[7.877, 0.0, 0.0], [0.0, 11.14, 0.0], [0.0, 0.0, 31.498]], "symbols": ["Zn", "S", "Zn", "S", "Zn", "Se", "Zn", "Se", "Zn", "Se", "Zn", "S", "Zn", "Se", "Zn", "S", "Zn", "Se", "Zn", "Se", "Zn", "Se", "Zn", "Se", "Zn", "Se", "Zn", "Se", "Zn", "Se", "Zn", "Se", "Zn", "S", "Zn", "S", "Zn", "Se", "Zn", "Se", "Zn", "Se", "Zn", "S", "Zn", "Se", "Zn", "S", "Zn", "Se", "Zn", "Se", "Zn", "Se", "Zn", "Se", "Zn", "Se", "Zn", "Se", "Zn", "Se", "Zn", "Se", "In", "P", "In", "P", "Ga", "P", "Al", "P", "Al", "P", "In", "P", "Ga", "P", "In", "P", "Al", "P", "Al", "P", "Ga", "P", "Al", "P", "Al", "P", "Ga", "P", "Al", "P", "Al", "P", "In", "P", "In", "P", "Ga", "P", "Al", "P", "Al", "P", "In", "P", "Ga", "P", "In", "P", "Al", "P", "Al", "P", "Ga", "P", "Al", "P", "Al", "P", "Ga", "P", "Al", "P", "Al", "P"], "positions_A": [[0.066, 0.004, 1.048], [0.033, 1.372, 2.952], [1.909, 2.78, 2.9], [1.959, 4.16, 1.001], [0.071, 0.014, 4.874], [0.031, 1.367, 6.918], [1.966, 2.836, 6.975], [1.961, 4.153, 4.924], [0.067, 5.533, 0.988], [0.033, 6.98, 2.95], [1.969, 8.464, 2.963], [1.955, 9.76, 0.997], [0.008, 5.585, 4.937], [0.035, 6.981, 6.924], [1.964, 8.478, 6.91], [1.957, 9.762, 4.927], [3.871, 11.088, 0.991], [3.911, 1.379, 2.952], [5.972, 2.7, 2.957], [5.916, 4.162, 1.0], [3.866, 11.104, 4.932], [3.908, 1.373, 6.919], [5.911, 2.753, 6.915], [5.916, 4.155, 4.923], [3.869, 5.519, 0.995], [3.905, 6.98, 2.949], [5.907, 8.348, 2.955], [5.92, 9.772, 0.995], [3.93, 5.574, 4.93], [3.905, 6.98, 6.924], [5.914, 8.357, 6.917], [5.919, 9.771, 4.929], [0.066, 0.004, 8.946], [0.033, 1.372, 10.85], [1.909, 2.78, 10.798], [1.959, 4.16, 8.899], [0.071, 0.014, 12.772], [0.031, 1.367, 14.816], [1.966, 2.836, 14.873], [1.961, 4.153, 12.822], [0.067, 5.533, 8.886], [0.033, 6.98, 10.848], [1.969, 8.464, 10.861], [1.955, 9.76, 8.895], [0.008, 5.585, 12.835], [0.035, 6.981, 14.822], [1.964, 8.478, 14.808], [1.957, 9.762, 12.825], [3.871, 11.088, 8.889], [3.911, 1.379, 10.85], [5.972, 2.7, 10.855], [5.916, 4.162, 8.898], [3.866, 11.104, 12.83], [3.908, 1.373, 14.818], [5.911, 2.753, 14.813], [5.916, 4.155, 12.821], [3.869, 5.519, 8.893], [3.905, 6.98, 10.847], [5.907, 8.348, 10.854], [5.92, 9.772, 8.893], [3.93, 5.574, 12.828], [3.905, 6.98, 14.822], [5.914, 8.357, 14.816], [5.919, 9.771, 12.827], [7.826, 0.023, 16.757], [7.774, 1.42, 18.834], [1.993, 2.807, 18.755], [1.97, 4.265, 16.682], [7.83, 0.03, 20.719], [7.871, 1.506, 22.568], [1.987, 2.818, 22.646], [1.974, 4.289, 20.795], [7.83, 5.541, 16.765], [7.781, 6.879, 18.742], [1.98, 8.328, 18.763], [2.069, 9.839, 16.777], [7.822, 5.547, 20.716], [7.77, 6.899, 22.666], [1.983, 8.327, 22.644], [1.965, 9.922, 20.704], [3.994, 0.018, 16.762], [4.053, 1.334, 18.737], [5.893, 2.802, 18.76], [5.908, 4.129, 16.779], [3.984, 0.025, 20.716], [3.955, 1.421, 22.665], [5.896, 2.803, 22.648], [5.888, 4.156, 20.704], [3.985, 5.539, 16.764], [4.031, 6.856, 18.75], [5.891, 8.322, 18.762], [5.813, 9.637, 16.77], [3.977, 5.549, 20.716], [4.048, 6.877, 22.656], [5.895, 8.327, 22.652], [5.907, 9.728, 20.718], [7.826, 0.023, 24.607], [7.774, 1.42, 26.685], [1.993, 2.807, 26.605], [1.97, 4.265, 24.532], [7.83, 0.03, 28.569], [7.871, 1.506, 30.419], [1.987, 2.818, 30.497], [1.974, 4.289, 28.646], [7.83, 5.541, 24.615], [7.781, 6.879, 26.592], [1.98, 8.328, 26.614], [2.069, 9.839, 24.628], [7.822, 5.547, 28.567], [7.77, 6.899, 30.517], [1.983, 8.327, 30.494], [1.965, 9.922, 28.555], [3.994, 0.018, 24.612], [4.053, 1.334, 26.588], [5.893, 2.802, 26.61], [5.908, 4.129, 24.629], [3.984, 0.025, 28.567], [3.955, 1.421, 30.516], [5.896, 2.803, 30.499], [5.888, 4.156, 28.555], [3.985, 5.539, 24.614], [4.031, 6.856, 26.6], [5.891, 8.322, 26.613], [5.813, 9.637, 24.621], [3.977, 5.549, 28.567], [4.048, 6.877, 30.507], [5.895, 8.327, 30.503], [5.907, 9.728, 28.569]]}, "superlattice_after_relaxing": {"cell_A": [[7.877, 0.0, 0.0], [0.0, 11.14, 0.0], [0.0, 0.0, 31.498]], "symbols": ["Zn", "S", "Zn", "S", "Zn", "Se", "Zn", "Se", "Zn", "Se", "Zn", "S", "Zn", "Se", "Zn", "S", "Zn", "Se", "Zn", "Se", "Zn", "Se", "Zn", "Se", "Zn", "Se", "Zn", "Se", "Zn", "Se", "Zn", "Se", "Zn", "S", "Zn", "S", "Zn", "Se", "Zn", "Se", "Zn", "Se", "Zn", "S", "Zn", "Se", "Zn", "S", "Zn", "Se", "Zn", "Se", "Zn", "Se", "Zn", "Se", "Zn", "Se", "Zn", "Se", "Zn", "Se", "Zn", "Se", "In", "P", "In", "P", "Ga", "P", "Al", "P", "Al", "P", "In", "P", "Ga", "P", "In", "P", "Al", "P", "Al", "P", "Ga", "P", "Al", "P", "Al", "P", "Ga", "P", "Al", "P", "Al", "P", "In", "P", "In", "P", "Ga", "P", "Al", "P", "Al", "P", "In", "P", "Ga", "P", "In", "P", "Al", "P", "Al", "P", "Ga", "P", "Al", "P", "Al", "P", "Ga", "P", "Al", "P", "Al", "P"], "positions_A": [[0.063, 0.096, 0.933], [0.027, 1.325, 2.949], [1.912, 2.719, 2.881], [1.959, 4.095, 0.945], [0.066, -0.043, 4.852], [0.025, 1.319, 6.886], [1.966, 2.782, 6.937], [1.96, 4.11, 4.889], [0.05, 5.536, 0.848], [0.038, 6.919, 2.891], [1.97, 8.418, 2.989], [1.959, 9.823, 1.109], [0.009, 5.552, 4.901], [0.034, 6.925, 6.905], [1.965, 8.417, 6.903], [1.957, 9.711, 4.939], [3.873, 11.191, 0.832], [3.919, 1.324, 2.929], [5.972, 2.635, 2.971], [5.913, 4.089, 0.991], [3.871, 11.048, 4.907], [3.914, 1.32, 6.9], [5.91, 2.712, 6.894], [5.917, 4.12, 4.905], [3.884, 5.527, 0.873], [3.899, 6.917, 2.904], [5.906, 8.286, 2.897], [5.917, 9.757, 0.931], [3.929, 5.531, 4.897], [3.906, 6.922, 6.901], [5.912, 8.301, 6.888], [5.919, 9.703, 4.883], [0.06, -0.054, 8.902], [0.032, 1.319, 10.797], [1.912, 2.723, 10.755], [1.961, 4.108, 8.862], [0.068, -0.029, 12.718], [0.01, 1.438, 14.682], [1.981, 2.884, 14.908], [1.968, 4.095, 12.773], [0.065, 5.484, 8.877], [0.036, 6.926, 10.85], [1.969, 8.416, 10.819], [1.958, 9.713, 8.866], [0.008, 5.519, 12.836], [0.006, 6.947, 14.84], [1.985, 8.451, 14.764], [1.957, 9.714, 12.767], [3.879, 11.039, 8.88], [3.915, 1.321, 10.854], [5.975, 2.644, 10.84], [5.916, 4.11, 8.885], [3.877, 11.051, 12.845], [3.948, 1.358, 14.853], [5.909, 2.869, 14.916], [5.914, 4.103, 12.8], [3.873, 5.468, 8.875], [3.907, 6.935, 10.827], [5.912, 8.297, 10.852], [5.92, 9.708, 8.874], [3.936, 5.501, 12.783], [3.935, 6.908, 14.793], [5.893, 8.394, 14.913], [5.926, 9.713, 12.841], [7.846, -0.047, 16.853], [7.775, 1.472, 18.84], [1.993, 2.862, 18.782], [1.971, 4.326, 16.728], [7.832, 0.085, 20.741], [7.872, 1.547, 22.602], [1.984, 2.861, 22.683], [1.973, 4.329, 20.834], [7.849, 5.566, 16.866], [7.783, 6.94, 18.794], [1.983, 8.381, 18.722], [2.075, 9.785, 16.644], [7.824, 5.588, 20.75], [7.769, 6.947, 22.688], [1.981, 8.377, 22.645], [1.965, 9.967, 20.688], [3.969, -0.025, 16.866], [4.044, 1.381, 18.763], [5.889, 2.858, 18.765], [5.908, 4.211, 16.813], [3.98, 0.075, 20.744], [3.951, 1.466, 22.687], [5.896, 2.843, 22.673], [5.888, 4.191, 20.728], [3.969, 5.567, 16.847], [4.032, 6.912, 18.796], [5.891, 8.372, 18.822], [5.801, 9.659, 16.843], [3.976, 5.586, 20.75], [4.047, 6.924, 22.681], [5.894, 8.373, 22.682], [5.908, 9.784, 20.763], [7.826, 0.066, 24.649], [7.771, 1.466, 26.732], [1.994, 2.852, 26.649], [1.969, 4.305, 24.569], [7.83, 0.075, 28.623], [7.886, 1.455, 30.542], [1.962, 2.808, 30.496], [1.967, 4.337, 28.698], [7.832, 5.583, 24.626], [7.78, 6.922, 26.59], [1.984, 8.364, 26.648], [2.068, 9.875, 24.652], [7.825, 5.6, 28.561], [7.779, 6.932, 30.499], [1.962, 8.363, 30.512], [1.968, 9.974, 28.594], [3.989, 0.059, 24.623], [4.054, 1.383, 26.584], [5.893, 2.853, 26.631], [5.909, 4.174, 24.648], [3.983, 0.077, 28.555], [3.926, 1.46, 30.476], [5.911, 2.744, 30.461], [5.894, 4.194, 28.588], [3.983, 5.581, 24.635], [4.033, 6.886, 26.622], [5.889, 8.36, 26.624], [5.81, 9.684, 24.644], [3.976, 5.599, 28.604], [4.029, 6.94, 30.53], [5.907, 8.334, 30.458], [5.905, 9.772, 28.568]]}, "run_times": ["r²SCAN+rVV10 relaxation of a strained layer in VASP, 2 runs (32 atoms): 1,375 to 1,905 s each on 16 vCPUs (AMD EPYC, Intel Xeon).", "r²SCAN and HSE06 levels of a strained layer in VASP, 2 runs (32 atoms): 1,248 to 1,637 s each on 16 vCPUs (AMD EPYC, Intel Xeon).", "r²SCAN levels of a strained layer, without and with spin–orbit coupling, in VASP, 2 runs (32 atoms): 313 to 488 s each on 16 vCPUs (AMD EPYC).", "r²SCAN relaxation of the superlattice in VASP (128 atoms): 2,498 s on 60 vCPUs (AMD EPYC)."]}